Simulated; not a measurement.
{"formula": "AlPO4", "space_group": "P6_222", "property": "refractive index and optical absorption", "method": {"name": "r²SCAN by independent particles, moved to HSE06's gap, without excitons, local fields, phonons or spin–orbit coupling", "program": "dft", "known_error": "In our tests on 54 crystals with direct gaps over 1.2 eV, it missed the refractive index measured below the gap by 3% on average, while Abbe numbers were about a quarter too high, and absorption near the edge was often only half the measured."}, "notes": ["The onsets share the error of HSE06's gap. In our tests on 19 crystals other than halides to which it gave over 6 eV, HSE06 missed the measured gap, mostly an edge of absorption, by 0.65 eV on average, and was usually too narrow.", "The remaining notes are on the crystal's structure and ground state.", "A real form can lie above another if it is made at high pressure or temperature. DFT can also misrank two forms, as r²SCAN puts rutile above anatase, and hcp Co above bcc.", "The gap in r²SCAN is typically 20 to 30% too narrow, by our tests."], "caution": "The crystal's structure or ground state is in some doubt; see the notes after the results.", "values": {"refractive_index_at_long_wavelengths": 1.47, "electronic_permittivity": 2.17, "refractive_index_at_589_nm": 1.48, "birefringence_at_long_wavelengths": 0.0, "birefringence_at_589_nm": 0.0, "abbe_number": 90, "onset_of_direct_absorption_at_1_per_μm_eV": 9.18, "onset_above_band_gap_eV": 1.75, "onset_of_direct_absorption_at_10_per_μm_eV": 9.58, "direct_absorption_at_589_nm_per_μm": 0, "efficiency_of_an_ideal_solar_cell_0.5_μm_thick_by_direct_absorption_percent": 0.0}, "measured": ["Measured on AlPO4 (P3221): electronic permittivity 2.35 (along c, optical value quoted from Weber's handbook).", "Measured on AlPO4 (berlinite, P3121): refractive index 1.524 (mean of ordinary and extraordinary indices, wavelength not clearly stated).", "Measured on AlPO4 (berlinite, hexagonal, P3121): refractive index 1.529 (at 589 nm).", "Measured on AlPO4 (berlinite, P3121): refractive index 1.524 (at 589 nm)."], "structure": {"cell": {"a": 5.123, "c": 11.266}, "sites": [["Al", "3c", 0.5, 0, 0], ["P", "3d", 0.5, 0, 0.5], ["O", "12k", 0.1939, 0.4202, 0.2441]], "relaxed_in": "r²SCAN", "starting_structure": "a measured one from the Crystallography Open Database"}, "ground_state": {"method": "r²SCAN", "program": "dft", "energy_above_hull_meV_per_atom": 13, "magnetic_order": "none"}, "notes_on_the_results": {"notes": ["Every transition is moved up by 1.19 eV, which makes the least direct gap 7.44 eV, as in HSE06. That is also its band gap, to within 0.02 eV.", "The transition across r²SCAN's least direct gap, at Γ, is forbidden or nearly so: its Kane energy 2|p|²/m is under 0.01 eV. The first transition at that point whose mean Kane energy is 1 eV or more lies 1.86 eV higher.", "Direct absorption that is under 1 per μm, but can still matter in a thick piece, begins at the least direct gap of 7.44 eV.", "Some polarisation reaches 1 per μm at 9.14 eV, and at 9.25 eV all of them do, a spread of 0.11 eV. By axis, it is first reached at 9.14 eV across c and 9.25 eV along c.", "Up to 14 eV, the mean ε₂, smoothed, has a peak of 2.9 at 11.4 eV.", "The remaining notes are on the crystal's structure and ground state.", "Its volume ends 5% larger than in the measured structure from which it began, which is beyond the usual error.", "The crystal lies 13 meV per atom above another structure of this formula, a measured one (COD 9010367) in space group P3_121."]}, "run_times": {"this_property": ["HSE06 single point with band energies (18 atoms, 32 k-points, bands at 2 k-points): 23 s on 16 vCPUs (AMD EPYC).", "r²SCAN single point with independent-particle optics, 2 runs (18 atoms, 108 k-points): 27 s (1 k-point for the optics, 38 empty bands) and 4.6 min (59 empty bands) on 4 vCPUs (AMD EPYC).", "Together these used 26 vCPU-minutes."]}}